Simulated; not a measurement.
{"material": "amorphous SiO₂/largely crystalline HfO₂ with an oxide layer of 75% Ba and 25% Sc", "family": "dipole layers between amorphous silica and largely crystalline hafnia", "design": {"dopant": "Ba", "codopant": "Sc", "share": 25}, "added_cations_1e14_per_cm2": {"Ba": 5.44, "Sc": 1.81}, "method": "Learned potentials made this structure. NEP89 quenched the two films, and PET-MAD relaxed them, and then, with every mass set to 25 u, melted the middle of the stack at 5000 K, held it at 3200 K for 4.5 ps, cooled it to 1400 K in 9 ps and then to 100 K, and relaxed it. r²SCAN at 500 eV (PAW, Γ point, dipole correction) then relaxed it for up to 12 steps, towards 0.12 eV/Å. Atoms tagged 0 stayed where the potentials put them, and those tagged 2 moved as one body. The undoped stacks' and crystalline oxides' values were calculated beforehand in the DFT code, with the same PAW files. A threshold shift is the vacuum step of a blank, which is the same stack with a layer of HfO₂, less this stack's.", "check_against_measurements": "This method missed its check: for six elements, differences between mean shifts were 0.32 V off, where 0.25 was allowed and predicting no change gives 0.44. That supports a large change's direction, and not its size. The other quantities are unchecked. No measured shift was compared for Ba. Measured with Sc alone, in other stacks: −0.05 V for a whole film of its oxide, with fixed charge taken out (Adachi et al., ECS Transactions 11(4), 157, 2007).", "limits": "There is no silicon channel, gate metal or fixed charge, and the layer was put at the interface by hand. The potentials have no explicit long-range electrostatics. PET-MAD's energies favour large dipoles more than r²SCAN's do, so it probably exaggerates differences between layers. The slab's free faces can set its gap. The melt's height is fixed by an assumed volume for each oxide, which the added thickness mostly repeats.", "note": "This is one small glass. Its step scatters from glass to glass by 0.6 to 1.2 V, depending on the layer, so only the mean of many is a prediction. A state's shares are as the DFT code divides it among the atoms, and another division would give other shares.", "zero_of_the_shifts": "The blank only adds HfO₂ to HfO₂, which should shift nothing, yet its vacuum step lies 0.26 ± 0.05 V from that of the stack with no layer, for an unknown cause. So the zero of these shifts is unsure by about that much, and those from the blank were mostly more negative than the measured ones.", "threshold_shift_of_all_cells_V": {"mean": -1.13, "standard_error": 0.088, "cells": 126, "mean_from_the_stack_with_no_layer": -0.873}, "r2SCAN": {"vacuum_step_hafnia_less_silica_eV": -0.652, "slab_gap_eV": 3.996, "highest_filled_state_shares": {"O": 0.95, "Si": 0.01, "Hf": 0.03, "Ba": 0.01, "Sc": 0.0}, "lowest_empty_state_shares": {"O": 0.4, "Si": 0.0, "Hf": 0.59, "Ba": 0.0, "Sc": 0.0}, "threshold_shift_V": -0.941, "largest_force_left_eV_per_angstrom": 0.075, "dopants": {"Ba": {"effective_coordination_number": 4.87, "oxygen_bond_angstrom": 2.689, "share_of_its_oxygens_on_Si": 0.42, "share_of_its_oxygens_on_Hf": 0.69}, "Sc": {"effective_coordination_number": 4.72, "oxygen_bond_angstrom": 2.054, "share_of_its_oxygens_on_Si": 0.6, "share_of_its_oxygens_on_Hf": 0.6}}, "Si_O_Si_bridges": 42, "oxygens_on_one_Si": 12, "O_O_bonds": 0}, "structure_from_the_learned_potentials": {"cell_angstrom": [10.5, 10.5, 30.0], "elements": "O O O Si O O Si O O Si Si Si O O Si Si O Si O Si O Si Si Si O O Si O Si O O O Si Si O O Si O O Si O O Si O O O O O O O O O O Si O Si Si O O Si O O O O O O O O Si O O O O O O O Hf Hf Hf Hf Hf Hf O Hf O Hf O O O O Hf O Hf O O O Hf O O Hf O O O O O O Hf Hf O O O O Hf Hf O O O O O O O O O O Hf O O O O O Hf Hf Hf Hf O Hf O Hf O O O O O Hf Ba O O Ba Sc O O O Ba Ba O Ba O O O Sc Ba", "tags": "10010000100000111011110111110010001010000100001011110011000110000111010121122221211111121222112222112211111121212121211121222121221122221212122111111111111111111", "positions_angstrom": [[3.481, 9.804, 14.358], [1.394, 6.51, 7.698], [8.62, 4.161, 5.441], [0.448, 6.689, 11.271], [8.257, 10.079, 8.981], [5.277, 7.773, 5.913], [3.845, 8.242, 6.481], [9.301, 0.424, 6.879], [5.304, 8.34, 10.43], [4.896, 7.31, 9.191], [1.675, 0.043, 9.067], [8.517, 4.153, 8.569], [9.757, 8.275, 7.612], [2.667, 0.768, 8.03], [8.457, 0.067, 10.524], [7.492, 2.839, 10.741], [6.374, 2.979, 11.931], [6.628, 7.547, 6.767], [4.341, 5.968, 9.838], [4.816, 0.032, 13.763], [4.241, 2.369, 10.341], [0.07, 9.4, 14.436], [4.367, 3.67, 6.484], [6.288, 8.797, 11.649], [9.803, 9.822, 11.025], [9.692, 6.436, 12.233], [8.534, 7.199, 13.125], [1.21, 8.085, 11.712], [2.022, 5.938, 6.316], [6.277, 7.185, 8.334], [7.084, 10.157, 11.233], [3.202, 4.806, 6.349], [3.911, 0.792, 7.019], [8.727, 9.536, 7.53], [6.653, 2.301, 9.497], [3.847, 7.892, 8.085], [0.8, 9.646, 11.629], [3.892, 2.138, 6.061], [4.679, 3.568, 8.073], [0.535, 7.675, 8.419], [0.061, 2.708, 6.61], [7.903, 6.251, 14.199], [7.195, 4.681, 6.111], [7.486, 8.92, 6.699], [1.434, 8.998, 8.663], [0.747, 5.16, 5.599], [9.306, 8.516, 13.853], [3.81, 9.864, 6.238], [10.452, 7.006, 9.761], [8.613, 1.666, 11.061], [3.62, 6.916, 12.701], [4.412, 1.139, 12.601], [7.202, 4.192, 7.649], [10.064, 4.243, 6.261], [7.427, 7.714, 12.02], [1.482, 4.721, 15.694], [5.148, 2.332, 9.002], [7.341, 6.294, 6.05], [0.371, 0.977, 8.865], [4.756, 2.539, 11.9], [1.849, 0.025, 10.699], [2.702, 7.331, 5.726], [9.688, 4.899, 7.712], [8.979, 2.593, 8.686], [5.714, 4.137, 5.633], [1.433, 5.406, 11.315], [0.533, 5.485, 16.839], [8.176, 4.268, 10.207], [9.943, 1.676, 7.734], [2.379, 3.53, 16.379], [5.21, 1.019, 8.015], [5.515, 9.252, 12.996], [10.006, 0.837, 24.559], [10.1, 2.147, 20.104], [8.37, 0.019, 18.856], [1.257, 3.23, 22.543], [3.01, 4.648, 23.024], [1.257, 1.985, 24.131], [8.263, 7.23, 24.134], [4.927, 7.427, 17.246], [6.509, 4.649, 23.024], [8.378, 1.173, 20.57], [4.851, 7.095, 15.32], [6.532, 9.37, 19.169], [5.599, 0.841, 14.88], [3.139, 8.96, 19.393], [5.05, 7.99, 19.376], [8.268, 8.479, 22.551], [5.996, 5.754, 17.745], [1.259, 5.758, 22.744], [10.01, 9.894, 23.037], [1.26, 8.48, 22.551], [1.206, 0.954, 20.544], [9.959, 7.636, 20.635], [10.013, 8.526, 24.513], [3.008, 8.528, 24.507], [8.258, 1.983, 24.129], [3.006, 3.28, 24.499], [10.202, 0.095, 15.427], [8.403, 6.221, 20.458], [10.007, 3.279, 24.504], [4.758, 0.51, 22.74], [1.36, 7.782, 19.089], [6.832, 3.138, 16.971], [8.498, 5.0, 18.904], [3.155, 7.465, 20.786], [4.359, 5.874, 19.993], [3.241, 7.733, 14.37], [4.76, 5.762, 22.736], [1.206, 10.353, 18.865], [6.506, 3.279, 24.495], [2.806, 10.134, 20.982], [3.006, 9.896, 23.033], [6.727, 4.03, 18.67], [3.013, 6.085, 24.552], [6.836, 2.343, 19.974], [8.26, 0.506, 22.745], [1.256, 8.417, 15.042], [2.728, 2.158, 20.076], [3.179, 8.669, 17.271], [3.008, 0.84, 24.555], [6.723, 10.327, 20.963], [1.256, 0.508, 22.746], [4.756, 3.236, 22.54], [6.508, 9.897, 23.032], [6.472, 5.439, 20.733], [6.51, 6.086, 24.551], [10.197, 5.217, 20.962], [8.264, 3.23, 22.543], [8.261, 5.759, 22.74], [9.937, 8.978, 19.115], [4.695, 1.908, 20.283], [4.757, 1.986, 24.125], [4.761, 7.232, 24.13], [10.009, 6.084, 24.556], [10.01, 4.645, 23.028], [3.457, 6.187, 18.263], [1.26, 7.231, 24.135], [4.764, 3.74, 19.394], [6.511, 8.528, 24.504], [2.718, 5.051, 20.864], [4.759, 8.484, 22.548], [6.506, 0.839, 24.553], [1.258, 6.82, 20.948], [1.112, 4.012, 18.944], [6.338, 8.915, 17.202], [0.68, 4.14, 14.436], [2.202, 0.626, 16.326], [1.406, 7.371, 17.004], [9.986, 10.224, 20.971], [10.095, 8.246, 17.298], [3.885, 3.747, 12.529], [7.69, 0.696, 16.194], [8.432, 6.438, 16.567], [0.777, 10.232, 13.13], [4.917, 4.226, 15.472], [4.738, 0.254, 19.119], [2.431, 6.057, 15.347], [7.946, 7.893, 19.316], [3.447, 5.482, 11.493], [0.751, 3.024, 12.417]]}, "structure_after_r2SCAN": {"cell_angstrom": [10.5, 10.5, 30.0], "elements": "O O O Si O O Si O O Si Si Si O O Si Si O Si O Si O Si Si Si O O Si O Si O O O Si Si O O Si O O Si O O Si O O O O O O O O O O Si O Si Si O O Si O O O O O O O O Si O O O O O O O Hf Hf Hf Hf Hf Hf O Hf O Hf O O O O Hf O Hf O O O Hf O O Hf O O O O O O Hf Hf O O O O Hf Hf O O O O O O O O O O Hf O O O O O Hf Hf Hf Hf O Hf O Hf O O O O O Hf Ba O O Ba Sc O O O Ba Ba O Ba O O O Sc Ba", "tags": "10010000100000111011110111110010001010000100001011110011000110000111010121122221211111121222112222112211111121212121211121222121221122221212122111111111111111111", "positions_angstrom": [[3.481, 9.802, 14.401], [1.394, 6.51, 7.698], [8.62, 4.161, 5.441], [0.422, 6.707, 11.262], [8.257, 10.079, 8.981], [5.277, 7.773, 5.913], [3.845, 8.242, 6.481], [9.301, 0.424, 6.879], [5.297, 8.344, 10.426], [4.896, 7.31, 9.191], [1.675, 0.043, 9.067], [8.517, 4.153, 8.569], [9.757, 8.275, 7.612], [2.667, 0.768, 8.03], [8.446, 0.07, 10.526], [7.472, 2.841, 10.741], [6.348, 2.958, 11.924], [6.628, 7.547, 6.767], [4.33, 5.972, 9.832], [4.774, 0.068, 13.766], [4.237, 2.357, 10.333], [0.066, 9.355, 14.456], [4.367, 3.67, 6.484], [6.262, 8.812, 11.657], [9.794, 9.841, 11.029], [9.657, 6.45, 12.205], [8.508, 7.18, 13.138], [1.189, 8.097, 11.676], [2.022, 5.938, 6.316], [6.277, 7.185, 8.334], [7.072, 10.159, 11.224], [3.202, 4.806, 6.349], [3.911, 0.792, 7.019], [8.727, 9.536, 7.53], [6.655, 2.309, 9.483], [3.847, 7.892, 8.085], [0.787, 9.658, 11.639], [3.892, 2.138, 6.061], [4.679, 3.568, 8.073], [0.535, 7.675, 8.419], [0.061, 2.708, 6.61], [7.916, 6.174, 14.184], [7.195, 4.681, 6.111], [7.486, 8.92, 6.699], [1.434, 8.998, 8.663], [0.747, 5.16, 5.599], [9.294, 8.478, 13.876], [3.81, 9.864, 6.238], [10.433, 6.993, 9.742], [8.594, 1.671, 11.055], [3.586, 6.989, 12.683], [4.325, 1.174, 12.615], [7.202, 4.192, 7.649], [10.064, 4.243, 6.261], [7.382, 7.727, 12.07], [1.512, 4.661, 15.68], [5.148, 2.332, 9.002], [7.341, 6.294, 6.05], [0.371, 0.977, 8.865], [4.719, 2.553, 11.898], [1.836, 0.03, 10.7], [2.702, 7.331, 5.726], [9.688, 4.899, 7.712], [8.979, 2.593, 8.686], [5.714, 4.137, 5.633], [1.415, 5.433, 11.317], [0.579, 5.392, 16.856], [8.163, 4.27, 10.2], [9.943, 1.676, 7.734], [2.424, 3.466, 16.329], [5.21, 1.019, 8.015], [5.471, 9.307, 12.974], [10.038, 0.688, 24.558], [10.134, 2.002, 20.106], [8.4, -0.105, 18.864], [1.288, 3.082, 22.542], [3.041, 4.499, 23.023], [1.288, 1.836, 24.13], [8.294, 7.081, 24.133], [4.966, 7.319, 17.237], [6.54, 4.5, 23.022], [8.41, 1.046, 20.581], [4.863, 7.031, 15.302], [6.569, 9.242, 19.173], [5.589, 0.891, 14.85], [3.182, 8.836, 19.396], [5.091, 7.86, 19.368], [8.3, 8.33, 22.55], [6.01, 5.625, 17.711], [1.29, 5.609, 22.742], [10.041, 9.745, 23.036], [1.292, 8.331, 22.549], [1.244, 0.825, 20.558], [9.995, 7.494, 20.646], [10.044, 8.377, 24.512], [3.04, 8.379, 24.506], [8.29, 1.834, 24.128], [3.038, 3.132, 24.498], [10.191, 0.033, 15.461], [8.441, 6.084, 20.463], [10.039, 3.13, 24.503], [4.789, 0.361, 22.739], [1.391, 7.692, 19.109], [6.862, 3.016, 16.982], [8.525, 4.891, 18.89], [3.192, 7.335, 20.784], [4.391, 5.749, 19.988], [3.251, 7.716, 14.401], [4.792, 5.613, 22.734], [1.237, 10.253, 18.867], [6.537, 3.13, 24.494], [2.828, 9.992, 20.986], [3.038, 9.747, 23.032], [6.758, 3.914, 18.67], [3.045, 5.936, 24.551], [6.876, 2.217, 19.961], [8.292, 0.357, 22.743], [1.256, 8.377, 15.047], [2.769, 2.02, 20.07], [3.21, 8.549, 17.264], [3.039, 0.691, 24.554], [6.748, 10.202, 20.967], [1.287, 0.359, 22.745], [4.787, 3.087, 22.539], [6.539, 9.748, 23.031], [6.506, 5.31, 20.723], [6.541, 5.937, 24.55], [10.228, 5.074, 20.958], [8.295, 3.082, 22.541], [8.292, 5.61, 22.739], [9.958, 8.853, 19.138], [4.738, 1.786, 20.292], [4.788, 1.837, 24.124], [4.793, 7.083, 24.129], [10.04, 5.935, 24.555], [10.041, 4.497, 23.027], [3.478, 6.084, 18.266], [1.291, 7.082, 24.134], [4.801, 3.624, 19.405], [6.542, 8.379, 24.503], [2.746, 4.922, 20.856], [4.791, 8.335, 22.547], [6.537, 0.69, 24.552], [1.299, 6.687, 20.952], [1.16, 3.884, 18.943], [6.364, 8.818, 17.204], [0.658, 4.1, 14.447], [2.198, 0.544, 16.388], [1.429, 7.284, 17.029], [10.021, 10.088, 20.972], [10.12, 8.135, 17.312], [3.882, 3.789, 12.505], [7.679, 0.599, 16.199], [8.472, 6.327, 16.572], [0.758, 10.203, 13.151], [4.932, 4.11, 15.494], [4.769, 0.125, 19.138], [2.434, 6.002, 15.311], [7.98, 7.766, 19.327], [3.431, 5.528, 11.508], [0.642, 3.099, 12.368]]}, "run_times": ["melt and quench of 2 cells with the learned potential PET-MAD, 64 runs (161 atoms): 2,143 to 4,355 s each on 4 vCPUs (AMD EPYC, Intel Xeon).", "r²SCAN relaxation, 127 runs (161 atoms): 105 to 1,159 s each on 16 vCPUs (AMD EPYC, Intel Xeon).", "HSE06 single point, 4 runs (161 atoms): 403 to 1,160 s each on 16 vCPUs (AMD EPYC, Intel Xeon)."]}